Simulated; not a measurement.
{"material": "amorphous Si₆₃Ge₃₇ oxide", "family": "silicate glasses and oxynitrides", "design": {"base": "Si", "second": "Ge", "second_percent": 37, "third": null, "third_percent": 0, "fourth": null, "fourth_percent": 0, "nitrogen": 0}, "nominal_atomic_percent": {"Ge": 12.33, "O": 66.67, "Si": 21.0}, "method": "The learned potential PET-MAD-S 1.6 cooled 6 melts of about 100 atoms (starting temperature 3900 to 4200 K) at 85 to 93 K/ps, with its pressure corrected to DFT's, to 45% of their starting temperature, and then to 300 K in a few ps. r²SCAN+rVV10 then relaxed each glass's atoms and volume at 0 K. Springs kept the hot anions from pairing. So fast a quench leaves more disorder than a real glass has, and the composition may really crystallise or unmix. VASP then calculated the cells in r²SCAN+rVV10 at one k-point, without spin. A cell counts as relaxed if no force is over 0.15 eV/Å. A learned potential proposes how the ions follow a strain or a field, and directions in which it slides are pinned. That can leave one cell's modulus a fifth too high. The moduli are Voigt's averages, an upper bound. Neighbours are counted within 1.32 times the cation's usual distance to its three nearest anions, and their means are over the cations. The mean bond length averages each kind of bond's median. The formation energy is from the elements' crystals and molecules, whose runs had their own cutoff and k-meshes, with no correction. The electrons' responses are plain r²SCAN's. The spectrum is of independent electrons on a finer mesh, with the empty bands raised by HSE06's shift. Tauc's line is fitted where α is 30,000 to 200,000 per cm, and no gap is given where it ends well below the cells' lowest transitions. The index is at 633 nm, from ε∞ in a finite field, with that spectrum's dispersion.", "check_against_measurements": {"summary": "Against measurements on dense films and bulk glasses of oxides and oxynitrides, this method's mean error, and its root-mean-square error in a change, were: density 1% low and 5% (45 cases); Young's modulus 18% low and 21% (29 cases); index 1% high and 3% (34 cases); dielectric constant κ 3% low and 37% (76 cases); Tauc gap 13% low and 23% (31 cases, and 1 with no value). Over amorphous materials of all sorts, they were 1% high and 2% for 50 bond lengths, and 1% high and 13% for 53 coordination numbers. No formation energy or thermal conductivity was compared.", "properties": {"density": {"bar": "met", "least_change_taken_as_resolved": "12%"}, "Young's modulus": {"bar": "missed, with an error in a change of 21% (23% among films), against a bar of 11% and 64% for predicting no change", "least_change_taken_as_resolved": "26%"}, "refractive index": {"bar": "missed, with an error in a change of 4.1% among films, against a bar of 3.5% and 19% for predicting no change", "least_change_taken_as_resolved": "7%"}, "dielectric constant κ": {"bar": "missed, with an error in a change of 37% (45% among films), against a bar of 15% and 90% for predicting no change", "least_change_taken_as_resolved": "57%"}, "Tauc gap": {"bar": "missed, with an error in a change of 23%, against a bar of 9% and 39% for predicting no change", "least_change_taken_as_resolved": "26%"}, "mean bond length": {"bar": "missed, with an error in a change of 2.7% among films, against a bar of 2% and 22% for predicting no change", "least_change_taken_as_resolved": "4%"}, "mean coordination number": {"bar": "missed, with an error in a change of 13% (15% among films), against a bar of 10% and 69% for predicting no change", "least_change_taken_as_resolved": "17%"}}}, "density_g_per_cm3": {"mean": 2.786, "standard_error": 0.046, "cells": 6}, "youngs_modulus_gpa": {"mean": 61.21, "standard_error": 3.204, "cells": 6}, "refractive_index": {"mean": 1.525, "standard_error": 0.008, "cells": 4}, "static_dielectric_constant": {"mean": 4.458, "standard_error": 0.076, "cells": 4}, "tauc_gap_ev": {"mean": 5.778, "standard_error": 0.249, "cells": 4}, "mean_coordination": {"mean": 4.02, "standard_error": 0.01, "cells": 6}, "mean_bond_length_angstrom": {"mean": 1.667, "standard_error": 0.001, "cells": 6}, "formation_energy_ev_per_atom": {"mean": -2.505, "standard_error": 0.009, "cells": 6}, "reuss_lower_bound_on_youngs_modulus_gpa": 55.753, "neighbours": {"Ge": {"O": {"number": 4.041, "median_distance_angstrom": 1.745}}, "O": {"Ge": {"number": 0.748, "median_distance_angstrom": 1.745}, "Si": {"number": 1.262, "median_distance_angstrom": 1.621}}, "Si": {"O": {"number": 4.008, "median_distance_angstrom": 1.621}}}, "spectrum": {"note": "Near and below the gap it includes the defect states that so fast a quench leaves.", "photon_energy_ev": [4.8, 5.3, 5.8, 6.3, 6.8, 7.3, 7.8, 8.3, 8.8], "epsilon_2": [0.0, 0.001, 0.012, 0.051, 0.174, 0.372, 0.568, 0.762, 0.929]}, "notes_on_the_results": {"remarks": ["HSE06's highest filled and lowest empty levels at Γ, which may be a defect's, lie 6.12, 5.10, 5.72, 6.17 eV apart in the cells. It puts the six levels on each side of the gap 1.36 eV further apart, on average, than r²SCAN does.", "Tauc's line is fitted to the cells' mean r²SCAN spectrum of independent electrons, raised by that much, where α is 30,000 to 200,000 cm⁻¹. α first reaches 10,000 cm⁻¹ at 6.35 eV and 100,000 cm⁻¹ at 7.50 eV.", "The cells' own indices are 1.514, 1.540, 1.510, 1.537, and those cells' mean density is 2.810 g/cm³."]}, "run_times": ["melt and quench on the learned potential PET-MAD-S 1.6 (with VASP's single points, to correct its pressure), 6 runs (99 to 102 atoms): 6,872 to 10,758 s each on 4 vCPUs (AMD EPYC).", "r²SCAN+rVV10 relaxation in VASP, 6 runs (99 to 102 atoms): 519 to 1,126 s each on 16 vCPUs (AMD EPYC, Intel Xeon).", "r²SCAN response to a field in VASP, 4 runs (99 to 102 atoms): 1,410 to 2,444 s each on 16 vCPUs (AMD EPYC, Intel Xeon).", "r²SCAN+rVV10 force constants in VASP, 4 runs (99 to 102 atoms): 1,139 to 3,195 s each on 16 vCPUs (AMD EPYC, Intel Xeon).", "r²SCAN+rVV10 elastic constants in VASP, 6 runs (99 to 102 atoms): 1,441 to 3,638 s each on 16 vCPUs (AMD EPYC, Intel Xeon).", "HSE06 levels in VASP, 4 runs (99 to 102 atoms): 204 to 320 s each on 16 vCPUs (AMD EPYC, Intel Xeon).", "r²SCAN optical spectrum in VASP, 4 runs (99 to 102 atoms): 504 to 1,107 s each on 16 vCPUs (AMD EPYC).", "r²SCAN response to a field in VASP (again, by damped steps, as the Born charges had missed their sum rule) (102 atoms): 3,718 s on 16 vCPUs (Intel Xeon)."]}